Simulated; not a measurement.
{"formula": "PtS2O6F2", "space_group": "P-3", "property": "magnetic ground state among collinear orders", "method": {"name": "r²SCAN+rVV10", "program": "dft", "known_error": "On insulators without a U in our tests, it told rightly whether a magnet has a net moment or is an antiferromagnet in 124 of 135, missed measured ordered moments by 0.4 μB on average, and gave an order to 9 of 22 that really have none. Its competing phases and elements may have used any of our builds. Put on one zero, their energies agreed within 0.13 meV per atom in nine of ten, but about one magnetic run in fifty ended in another state."}, "notes": ["The moments are spins alone, and a site's is that within a sphere whose radius is about 0.4 of its atom's shortest bond.", "The values with spin–orbit coupling rest on a further run, with no atom moved and the spins started along c. All the others leave it out.", "Without a U, the gap in r²SCAN+rVV10 of a compound with moments on an open d shell can be several times too narrow.", "With spin–orbit coupling a gap in r²SCAN+rVV10 is usually too narrow, so it needn't be nearer the real one than the gap without.", "The magnetic orders were compared without spin–orbit coupling, which is strong on Pt, and can change which is lowest."], "caution": "Some of these results are doubtful; see the notes after them.", "structure": {"cell": {"a": 4.989, "c": 6.981}, "sites": [["Pt", "1a", 0, 0, 0], ["S", "2d", "1/3", "2/3", 0.24], ["O", "6g", 0.0506, 0.3833, 0.1914], ["F", "2d", "1/3", "2/3", 0.4634]], "relaxed_in": "r²SCAN+rVV10", "starting_structure": "a calculated one from the Alexandria database"}, "values": {"magnetic_order": "ferromagnetic", "kind_of_order_is_decided_in_this_method": false, "net_moment_μB_per_formula_unit": 2.0, "magnetisation_T": 0.15, "site_moments_μB": {"Pt": 1.33, "O": 0.05}, "with_spin_orbit": {"sizes_of_spin_moments_μB": {"Pt": 1.29}, "net_spin_moment_μB_per_formula_unit": 1.93}, "without_it_on_the_same_k_points": {"sizes_of_spin_moments_μB": {"Pt": 1.33}, "net_spin_moment_μB_per_formula_unit": 2.0}, "list_of_orders": [{"order": "spins opposed in none of the Pt–Pt pairs at 4.99 Å and all at 6.98 Å", "energy_meV_per_magnetic_atom": -0.1}, {"order": "parallel spins", "energy_meV_per_magnetic_atom": 0}, {"order": "spins opposed in 1/3 of the Pt–Pt pairs at 4.99 Å and half at 6.98 Å", "energy_meV_per_magnetic_atom": 0.9}, {"order": "spins opposed in 2/3 of the Pt–Pt pairs at 4.99 Å and none at 6.98 Å", "energy_meV_per_magnetic_atom": 2.0}]}, "ground_state": {"method": "r²SCAN+rVV10", "program": "dft", "energy_above_hull_meV_per_atom": 79}, "notes_on_the_results": {"notes": ["By their coarse meshes of k-points, the list's energies can be several meV off.", "The magnetic order is undecided, since the lowest states are too close to rank with confidence. One of them has opposed spins and no net moment, and the values are for another.", "No state is clearly lower than this one, of those found from six collinear starts. The list's distances and energies, per Pt, are from rougher runs with fewer k-points, on the structure relaxed from parallel spins. With the full k-points, and relaxed only where that promised a gain, the best other state lies 0.1 meV per Pt lower. That is so slight that parallel spins are shown by convention. In the rougher runs, an opposed order at +2.0 meV per Pt has a gap in r²SCAN+rVV10 that is 0.08 eV wider than parallel spins'. The list leaves out further states, from +2.0 up."]}}